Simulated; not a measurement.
{"formula": "Fe3PdSb8", "space_group": "P2/m", "property": "band gap", "method": {"name": "HSE06, without phonons or spin–orbit coupling", "program": "dft", "known_error": "In our tests HSE06 closed several narrow gaps, of up to 0.3 eV, and an optical one of 0.75 eV. A zero can also be false where the real crystal has a lower symmetry."}, "notes": ["The run keeps the crystal's symmetry, so it could miss a gap that needs orbitals or charges to order.", "The remaining notes are on the crystal's structure and ground state.", "r²SCAN puts the magnetic metals Cr, Fe and Co too low in energy beside many of their compounds, so one that has been made can seem unstable, most of all where that element is among its competing phases.", "r²SCAN can give a metal moments that are too large, or that the real one lacks, and can choose the wrong order."], "caution": "The crystal's structure or ground state is in some doubt; see the notes after the results.", "structure": {"cell": {"a": 5.711, "b": 3.428, "c": 13.122, "beta": 89.89}, "sites": [["Fe", "1a", 0, 0, 0], ["Fe", "2n", 0.4996, 0.5, 0.7517], ["Pd", "1c", 0, 0, 0.5], ["Sb", "2m", 0.1994, 0, 0.6876], ["Sb", "2m", 0.2039, 0, 0.1791], ["Sb", "2n", 0.305, 0.5, 0.9282], ["Sb", "2n", 0.3199, 0.5, 0.4242]], "relaxed_in": "r²SCAN", "starting_structure": "a calculated one, made by putting other elements into a structure from the Materials Project or the Crystallography Open Database and relaxing it with the learned potential PET-OMat"}, "values": {"band_gap_eV": 0.0}, "ground_state": {"method": "r²SCAN", "program": "dft", "energy_above_hull_meV_per_atom": 58, "band_gap_eV": 0.0, "band_gap_with_spin_orbit_eV": 0.0, "magnetic_order": "antiferromagnetic", "kind_of_order_is_decided_in_this_method": false}, "notes_on_the_results": {"notes": ["The remaining notes are on the crystal's structure and ground state.", "The magnetic order is undecided, since the lowest states are too close to rank with confidence."]}, "run_times": {"this_property": ["HSE06 single point with band energies (24 atoms, 36 k-points, bands at 10 k-points, spin-polarised): 2.2 min on 32 vCPUs (AMD EPYC).", "HSE06 single point (24 atoms, 36 k-points, spin-polarised): 81 s on 32 vCPUs (AMD EPYC).", "Together these used 1.9 vCPU-hours."]}}